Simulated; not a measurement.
{"formula": "PrAsSe", "space_group": "P4/nmm", "property": "surface energy and work function", "of": {"face": "(1 1 1)", "termination": "Pr, with Se at 0.26 Å beneath it as cut"}, "method": {"name": "r²SCAN on a slab", "program": "our DFT code", "known_error": "In our r²SCAN tests, work functions were 0.2 eV too low on average and up to 0.7 (37 faces of 16 crystals), and five elements' mean surface energies within 21% of measurement; compounds' are untested."}, "notes": ["The surface stress is rough: in our test on one face of a metal, it went from 0.8 to 1.9 N/m with the mesh and the thickness.", "The cut breaks 7.3 Pr–As (3.24 Å), 7.3 Pr–Se (2.98 Å) and 3.7 As–As (2.85 Å) bonds per nm², for the two new faces together.", "The slab is bare and stoichiometric. A learned potential (PET-OMat) chose its cut and starting positions, from which r²SCAN relaxed it, with its middle held. A reconstruction may have been missed, and no other thickness was tried.", "The remaining notes are on the crystal's structure and ground state.", "A real form can lie above another if it is made at high pressure or temperature. DFT can also misrank two forms, as r²SCAN puts rutile above anatase, and hcp Co above bcc.", "Pr is calculated as trivalent, with its 4f electrons held in the core, so their moment and levels are left out. Its PAW file is pslibrary's, regenerated with an added f projector that was set by agreement with VASP."], "caution": "Some of these results are doubtful; see the notes after them.", "structure": {"origin_choice": 2, "cell": {"a": 4.028, "c": 9.133}, "sites": [["Pr", "2c", 0.25, 0.25, 0.2781], ["As", "2a", 0.75, 0.25, 0], ["Se", "2c", 0.25, 0.25, 0.6247]], "relaxed_in": "r²SCAN", "starting_structure": "a calculated one from the Materials Project", "slab": {"atoms": 30, "thickness_A": 13.6, "surface_cell": {"a": 5.7, "b": 9.98, "gamma": 73.4}}}, "values": {"surface_energy_J_per_m2": 0.52, "work_function_eV": 4.08, "tensile_surface_stress_averaged_over_directions_N_per_m": 0.1, "outer_atoms_move_out_from_slab_middle_A": {"Pr": -0.22}}, "ground_state": {"method": "r²SCAN", "program": "our DFT code", "energy_above_hull_meV_per_atom": 37, "magnetic_order_without_4f_moments": "none"}, "notes_on_the_results": {"notes": ["Relaxed in a learned potential, the crystal itself gains a little by distorting, which may have lowered this surface energy by up to 0.05 J/m².", "The remaining notes are on the crystal's structure and ground state.", "The crystal lies 37 meV per atom above another structure of this formula, one built by analogy with a form of CeAsSe, in space group Pnma."]}, "run_times": {"this_property": ["The learned potential PET-OMat, first guess at the structure, which DFT may not use (6 atoms): 11 s on 4 vCPUs (AMD EPYC).", "The learned potential PET-OMat, screening and relaxations of candidate slabs, 4 runs (at most 128 atoms): from 37 s (1 face) to 2.1 min (12 faces) on 16 vCPUs (AMD EPYC), summing to 4.1 min.", "Our DFT code, r²SCAN relaxation in a fixed cell, 4 runs (cell with vacuum): from 39 s (24 atoms, 36 k-points, 6 steps) to 2.1 min (48 atoms, 20 k-points, 6 steps) on 16 vCPUs (AMD EPYC), summing to 4.4 min.", "Our DFT code, r²SCAN single point, 5 runs: from 26 s (12 atoms, 714 k-points) to 3.0 min (48 atoms, 42 k-points, cell with vacuum) on 16 vCPUs (AMD EPYC), summing to 6.1 min.", "Our DFT code, r²SCAN single point, 3 runs (6 atoms): from 42 s (1,428 k-points) to 93 s (1,440 k-points) on 4 vCPUs (AMD EPYC), summing to 3.1 min.", "Our DFT code, r²SCAN single point with band energies, 2 runs (24 atoms, 84 k-points, bands at 21 k-points, cell with vacuum): 55 to 73 s each on 16 vCPUs (AMD EPYC).", "Together these used 4.7 vCPU-hours.", "These runs were for 4 cuts of its faces together."]}}